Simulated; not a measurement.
{"material": "amorphous Hf₁O₁.₇₁N₀.₁₉ on Si", "family": "amorphous insulators on silicon, germanium and other cubic channels", "design": {"channel": "Si", "host": "Hf", "guest": null, "share": 0.5, "nitrogen": 0.1}, "what": "band alignment of amorphous Hf₁O₁.₇₁N₀.₁₉ and Si(001), as the mean of 10 stacks", "method": "A stack is periodic, with two abrupt interfaces on Si(001), and has no native oxide, interlayer, hydrogen or fixed charge. The insulator has just enough extra anions to take the electrons of the faces' cut bonds. The insulator was melted and quenched between the faces by the learned potential PET-MAD, with every mass set to 25 u, under restraints that keep the channel whole, its back bonds free of anions, the anions apart and the film unpolarised. Then r²SCAN relaxed it for up to about eight steps at one k-point, with the channel's inner planes held, and lined up the two sides by the potentials at their atoms. The insulator's edges are medians over 6 cells of the glass alone, which PET-MAD quenched and r²SCAN relaxed. They are from PBE0 with 1/ε∞ of exact exchange, in one snapshot of PET-MAD's zero-point and 300 K vibrations. The channel's edges are HSE06's at r²SCAN's lattice, with the valence edge raised as spin–orbit coupling raises r²SCAN's. The code is our DFT code, but for the channel's lattice and spin–orbit shift and the glass's ε∞, which are VASP's. The optical permittivity is from r²SCAN in VASP.", "check_against_measurements": {"summary": "This method failed its check, against internal photoemission from one group on 12 channels and photoemission from seven groups on silicon. Between channels, a change in the insulator's conduction edge over the channel's valence edge was 0.68 eV off (root mean square), where 0.5 was allowed and predicting no change gives 0.70. A change of insulator was 0.69 eV off for electrons, against 0.64, and 0.87 for holes, against 0.92. Without silica, both were about twice as far off as predicting no change. Against internal photoemission, the conduction edges of insulators other than silica lay 0.5 eV too low on silicon, on average, and 0.5 eV too high on germanium. Barriers for holes were 0.7 eV too high on average, and Al₂O₃'s and HfO₂'s on silicon 0.9 to 2.3 eV too high. Nine of the alloy channels weren't compared, SiGe among them. The channel's gap, which the barrier for electrons subtracts, is unchecked, as are the density, the permittivity and the bonds.", "properties": {}}, "caveats": ["The potential feels no long-range field, and it sets where the ions near the interface end up, and so the interface's dipole. Melting eight pairs again in r²SCAN moved their mean barriers by up to 0.7 eV, and the standard errors leave that out.", "A stack has a gap if r²SCAN gives it over 0.3 eV at its one k-point. The others are averaged in, and the mean is unsound if they are the majority.", "By our own rule, a cell is partly crystallised if its cations' strongest Bragg peak is over half a perfect crystal's. Glassy ones have 0.15 to 0.4 of it, and some lie between.", "The hybrid's gaps of these glasses can miss those of real films by about 2 eV either way. Silica's is 9.9 eV against a measured 8.9 (Afanas'ev and Stesmans, 2000)."], "against_photoemission": "This very pair wasn't compared. In the check's HfO₂ on Si, the insulator's conduction edge over the channel's valence edge is 0.65 eV below the median of 3 series of measurements (whose values span 0.1 eV), and the barrier for holes is 1.12 eV above the median of 6 series of measurements (whose values span 0.6 eV). Nitrogen moves the valence edge, and this design may miss by another amount.", "percent_of_stacks_with_a_gap": 100.0, "channel_gap_ev": 1.117, "values": {"electron_barrier_ev": 1.387, "hole_barrier_ev": 2.792, "insulator_gap_ev": 5.297, "density_g_cm3": 9.211, "optical_permittivity": 4.431}, "standard_errors_of_sampling": {"electron_barrier_ev": 0.147, "hole_barrier_ev": 0.13, "insulator_gap_ev": 0.096, "density_g_cm3": 0.117, "optical_permittivity": 0.054}, "standard_deviation_between_stacks_ev": 0.4, "with_the_glass_edges_from": {"r2scan": {"electron_barrier_ev": 0.862, "hole_barrier_ev": 2.046}, "hse06": {"electron_barrier_ev": 1.243, "hole_barrier_ev": 2.604}, "dielectric_dependent_pbe0_at_rest": {"electron_barrier_ev": 1.532, "hole_barrier_ev": 2.868}}, "partly_crystallised_but_counted_with_the_rest": {"stacks": "0 of 10", "cells_of_the_glass": "0 of 6"}, "definitions": "The barrier for holes is the channel's valence edge less the insulator's, and that for electrons is the insulator's conduction edge less the channel's. By our own rule, the glass's valence edge passes over one filled level for every 20 anions, which in oxides usually puts it 0.2 to 0.7 eV under the highest, and with nitrogen can put it further. Its conduction edge passes over up to as many empty levels that are spread over fewer than ten atoms.", "run_times": ["r²SCAN and HSE06 on the channel's crystal in our DFT code (8 atoms): 26 s on 16 vCPUs (Intel Xeon).", "melt, quench and vibrations of the glass with PET-MAD, 6 runs (99 atoms): 1,754 to 2,446 s each on 4 vCPUs (AMD EPYC).", "r²SCAN relaxation of the glass in our DFT code, 6 runs (99 atoms): 129 to 827 s each on 16 vCPUs (AMD EPYC, Intel Xeon).", "levels of the glass in our DFT code, once with HSE06 and twice with dielectric-dependent PBE0, 6 runs (99 atoms): 423 to 873 s each on 16 vCPUs (AMD EPYC, Intel Xeon).", "melt and quench of the insulator on the channel with PET-MAD, 10 runs (214 atoms): 579 to 1,509 s each on 16 vCPUs (AMD EPYC, Intel Xeon).", "r²SCAN relaxation of the stack in our DFT code, 10 runs (214 atoms): 140 to 484 s each on 16 vCPUs (AMD EPYC, Intel Xeon)."]}